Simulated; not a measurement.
{"formula": "BaSbO2Cl", "space_group": "Cmcm", "property": "point defect", "of": {"defect": "O vacancy"}, "method": {"name": "HSE06 supercell at one k-point, with the atoms held where r²SCAN left them after a search in PBEsol, and corrected for its size", "program": "VASP 6.6.1, with our DFT code for the band gap and the permittivities, and pydefect 0.10.1 for the correction", "known_error": "Seven anion vacancies' levels were 0.5 eV from measured ones on average."}, "notes": ["Charges from +2 to −2 were calculated, in a supercell of 60 atoms whose images lie 11.1 Å apart. There, at one mean-value k-point, away from Γ, VASP relaxed 13 defect structures with PBEsol, and then, with r²SCAN, the best at each charge that the defect held. A relaxation stops, often at its first step in the second functional, once it is predicted to gain under 4 meV more in the first or 8 meV in the second, and that gain is counted. One that runs out of steps may have up to 50 meV left. The size correction (after Kumagai and Oba) uses a static permittivity of 9.1 to 12.3 by axis.", "The remaining notes are on the crystal's structure and ground state.", "The gap in r²SCAN is typically 20 to 30% too narrow, by our tests."], "caution": "Some of these results are doubtful; see the notes after them.", "structure": {"cell": {"a": 5.88, "b": 12.924, "c": 5.544}, "sites": [["Ba", "4c", 0, 0.1278, 0.25], ["Sb", "4c", 0, 0.4311, 0.25], ["O", "8e", 0.2837, 0, 0], ["Cl", "4c", 0, 0.7518, 0.25]], "relaxed_in": "r²SCAN", "starting_structure": "a measured one from the Crystallography Open Database"}, "values": {"host_band_gap_eV": 3.98, "stable_charges": [2, 0, -1, -2], "transition_levels": [{"charges": "+2/0", "above_valence_band_eV": 1.63, "below_conduction_band_eV": 2.35}, {"charges": "0/-1", "above_valence_band_eV": 3.4, "below_conduction_band_eV": 0.58}, {"charges": "-1/-2", "above_valence_band_eV": 3.81, "below_conduction_band_eV": 0.17}]}, "ground_state": {"method": "r²SCAN", "program": "our DFT code", "energy_above_hull_meV_per_atom": 0, "magnetic_order": "none"}, "notes_on_the_results": {"notes": ["VASP then ran HSE06 on five of the defect's structures and on the perfect cell, with the atoms held. Those are the states that were stable in r²SCAN or might become so, and the hybrid hasn't tested any other charge. The valence-band top is the perfect cell's highest level, moved by r²SCAN's step from its k-point to the true top, and the gap of 4.0 eV is HSE06's by our DFT code. These values leave out spin–orbit coupling, which narrows the ground state's gap by 0.02 eV.", "As the Fermi level rises through the gap, the defect's charge goes from +2 to 0, then −1, then −2. (+2/0) lies 1.63 eV above the valence-band top and 2.35 eV below the conduction-band bottom. It takes more than one electron at once (negative U), and there the charge +1 lies 0.10 eV higher. (0/−1) lies 3.40 eV above the valence-band top and 0.58 eV below the conduction-band bottom. (−1/−2) lies 3.81 eV above the valence-band top and 0.17 eV below the conduction-band bottom.", "Counting from the valence-band top, the study from r²SCAN's energies, in the same gap, has (+2/0) at 1.53 eV; (0/−1) at 3.41 eV; (−1/−2) at 3.86 eV.", "At a charge of +2, its 2 nearest Sb (at first 2.08 Å away) move about 0.3 Å outwards. At a charge of 0, its 2 nearest Sb (at first 2.08 Å away) move about 0.1 Å inwards. At a charge of −1, with one unpaired electron and 69% of the atoms' spin on two Sb and one O, its 2 nearest Sb (at first 2.08 Å away) move about 0.15 Å inwards. At a charge of −2, its 2 nearest Sb (at first 2.08 Å away) move about 0.25 Å inwards.", "That near the conduction-band bottom, and at so high a charge, (−1/−2) may not lie in the gap at all, given the error of the correction for the cell's size.", "In the study in r²SCAN, the last electron at a charge of −2 is bound hardly more deeply, if at all, than one that traps itself in the perfect crystal, which gains 0.28 eV with its self-interaction avoided. So it may belong or pass to the host, and that charge may not be stable. HSE06 often makes so wide a gap too narrow, by a few tenths of an eV or, in the widest, by over 2 eV, so levels may lie further from one edge or both than is given, and one just inside the true gap may be missed."]}, "run_times": {"this_property": ["Our DFT code, r²SCAN single point (10 atoms, 48 k-points): 7 s on 4 vCPUs (AMD EPYC).", "Our DFT code, HSE06 single point with band energies (10 atoms, 36 k-points, bands at 3 k-points): 43 s on 16 vCPUs (AMD EPYC).", "Our DFT code, r²SCAN single point with band energies (10 atoms, 90 k-points, bands at 4 k-points): 10 s on 4 vCPUs (AMD EPYC).", "Our DFT code, r²SCAN DFPT Γ-point phonons, permittivity and Born charges with their ground state (10 atoms, 48 k-points, further k-points of its own for the field's response): 26 s on 16 vCPUs (AMD EPYC).", "pydefect, finite-size charge corrections, 18 runs: 2 to 4 s each on 4 vCPUs, summing to 44 s.", "Its runs, timed or not, include those on the perfect crystal, and the semilocal search for the defect's structures."]}}